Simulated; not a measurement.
{"formula": "SrCa2Al4", "space_group": "Immm", "property": "electric field gradients and quadrupole couplings", "method": {"name": "r²SCAN", "program": "dft", "known_error": "In our tests on 74 crystals, 83 quadrupole couplings of various elements lay typically 10% from the measured ones, and within 25% four times in five, though small ones can be far off."}, "notes": ["The gradients are for atoms at rest. Vzz is the tensor's principal value of largest size. A coupling is the size of eQVzz/h, for the isotope's tabulated quadrupole moment Q (Stone, IAEA, INDC(NDS)-0833, 2021). A site's number counts its element's sites in the structure's order."], "caution": "Some of these results are doubtful; see the notes after them.", "structure": {"cell": {"a": 4.18, "b": 4.567, "c": 19.992}, "sites": [["Sr", "2a", 0, 0, 0], ["Ca", "4j", 0.5, 0, 0.3089], ["Al", "4i", 0, 0, 0.4321], ["Al", "4j", 0.5, 0, 0.1396]], "relaxed_in": "r²SCAN", "starting_structure": "a calculated one from the Alexandria database"}, "values": {"sites": {"Sr": {"Vzz_1e21_V_per_m2": 1.14, "asymmetry": 0.72, "isotope": "87Sr", "quadrupole_coupling_size_MHz": 8.42, "highest_NQR_line_MHz": 1.34}, "Ca": {"Vzz_1e21_V_per_m2": -0.95, "asymmetry": 0.78, "isotope": "43Ca", "quadrupole_coupling_size_MHz": 0.932, "highest_NQR_line_MHz": 0.187}, "Al1": {"Vzz_1e21_V_per_m2": 2.65, "asymmetry": 0.17, "Vzz_axis": "along a", "isotope": "27Al", "quadrupole_coupling_size_MHz": 9.4, "highest_NQR_line_MHz": 2.8}, "Al2": {"Vzz_1e21_V_per_m2": 3.03, "asymmetry": 0.02, "Vzz_axis": "along a", "isotope": "27Al", "quadrupole_coupling_size_MHz": 10.8, "highest_NQR_line_MHz": 3.23}}}, "ground_state": {"method": "r²SCAN", "program": "dft", "energy_above_hull_meV_per_atom": 63, "magnetic_order": "none"}, "notes_on_the_results": {"notes": ["By Löwdin's projections, Al1's p orbital along the axis of Vzz holds 0.73 electrons, and the two across it 0.79 each on average; Al2's p orbital along the axis of Vzz holds 0.74 electrons, and the two across it 0.89 each on average. These counts move charge from anions to cations, so they compare only between sites with like neighbours, and to about 0.03 electron. In our tests an imbalance of under 0.2 electron followed the gradient poorly.", "At Sr and Ca, a coarser mesh of k-points may change the gradient by up to a quarter, or by 0.04 × 10²¹ V/m² where it is small."]}, "run_times": {"this_property": ["r²SCAN single point with electric field gradients, 2 runs (7 atoms): 7 s (1,125 k-points) and 11 s (2,160 k-points) on 16 vCPUs.", "r²SCAN single point (7 atoms, 480 k-points): 17 s on 4 vCPUs (AMD EPYC).", "Together these used 5.9 vCPU-minutes."]}}